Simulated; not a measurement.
{"formula": "B4C", "space_group": "Cm", "property": "point defect", "of": {"defect": "N on C's site", "site": ["C", "2a", 0.5729, 0, 0.9234]}, "method": {"name": "HSE06 supercell at one k-point, with the atoms relaxed from where r²SCAN left them after a search in PBEsol, and corrected for its size, with r²SCAN's changes of energy in a larger supercell of 315 atoms", "program": "VASP 6.6.1, with our DFT code for the band gap and the permittivities, and pydefect 0.10.1 for the correction", "known_error": "Twenty donors' levels were 0.13 eV from measured ones on average, but the eight deeper than 0.1 eV were 0.3 off and the worst 1.2; those tests had no larger supercell and no relaxation in the hybrid."}, "notes": ["Only the nearest neighbours are listed, so longer bonds may be left out. An element's sites are numbered in the order in which the structure lists them.", "The remaining notes are on the crystal's structure and ground state.", "The gap in r²SCAN is typically 20 to 30% too narrow, by our tests."], "caution": "Some of these results are doubtful; see the notes after them.", "structure": {"cell": {"a": 8.753, "b": 5.594, "c": 5.045, "beta": 118.8}, "sites": [["B", "2a", 0, 0, 0], ["B", "2a", 0.1853, 0, 0.6569], ["B", "2a", 0.3835, 0, 0.6313], ["B", "2a", 0.694, 0, 0.8085], ["B", "4b", 0.0249, 0.1625, 0.324], ["B", "4b", 0.1327, 0.2567, 0.1186], ["B", "4b", 0.251, 0.2543, 0.5142], ["B", "4b", 0.3567, 0.161, 0.3041], ["C", "2a", 0.1965, 0, 0.9945], ["C", "2a", 0.5729, 0, 0.9234], ["C", "2a", 0.8176, 0, 0.701]], "relaxed_in": "r²SCAN", "starting_structure": "a calculated one from the Alexandria database"}, "values": {"host_band_gap_eV": 3.79, "stable_charges": [1, -1], "transition_levels": [{"charges": "+1/-1", "above_valence_band_eV": 2.71, "below_conduction_band_eV": 1.08}]}, "ground_state": {"method": "r²SCAN", "program": "our DFT code", "energy_above_hull_meV_per_atom": 0, "magnetic_order": "none"}, "notes_on_the_results": {"notes": ["Charges from +1 to −1 were calculated, in a supercell of 120 atoms whose images lie 10.1 Å apart. There, at one mean-value k-point, away from Γ, VASP relaxed 48 defect structures with PBEsol, and then, with r²SCAN, the best at each charge that the defect held. A relaxation stops, often at its first step in the second functional, once it is predicted to gain under 4 meV more in the first or 8 meV in the second, and that gain is counted. One that runs out of steps may have up to 50 meV left. The size correction (after Kumagai and Oba) uses a static permittivity of 7.3 to 8.2 by axis. Each of three sites of C had its own search through the charges. The numbers here are for the site C2, on which the defect costs least in r²SCAN, to within 0.05 eV, at a charge of −1.", "VASP then relaxed the perfect cell and three of the defect's structures in HSE06, on the same lattice. The perfect cell's atoms hardly moved. The valence-band top is the perfect cell's highest level, moved by r²SCAN's step from its k-point to the true top. The gap of 3.79 eV is HSE06's by our DFT code on r²SCAN's structure, less the 0.01 eV by which relaxing narrowed it at the cell's k-point.", "With r²SCAN, VASP also relaxed the states that are stable or nearly so in a larger supercell, of 315 atoms whose images lie 13.3 Å apart, and corrected them likewise. That changed their energies by −0.01 eV at +1, +0.05 eV at 0 and −0.07 eV at −1. HSE06 wasn't run in that cell, and its energies at those charges are given the same changes.", "As the Fermi level rises through the gap, the defect's charge goes from +1 to −1. (+1/−1) lies 2.71 eV above the valence-band top and 1.08 eV below the conduction-band bottom. It takes more than one electron at once (negative U), and there the charge 0 lies 0.45 eV higher.", "Counting from the valence-band top, the study from r²SCAN's energies, in HSE06's gap of 3.80 eV on r²SCAN's structure, has (+1/−1) at 2.72 eV.", "At a charge of +1, it has 4 B at 1.40 to 1.62 Å, where C had 4 B at 1.44 to 1.61 Å. At a charge of −1, it has 3 B at 1.42 Å, where C had 4 B at 1.44 to 1.61 Å, and lies 0.6 Å off the site.", "The defect's own relaxation in HSE06 gained 0.00 eV at +1, 0.01 eV at 0 and 0.01 eV at −1.", "The following capture's numbers are only for information, and aren't settled, since one of its two states isn't counted as stable. At a charge of −1 the defect can capture a hole from the valence-band top, which frees 2.26 eV. The atoms then move, by 4.2 amu^½ Å in mass-weighted distance, and give 0.56 eV to phonons, so the emission peaks at 1.70 eV. Of that relaxation, 0.04 eV is the correction for the cell's size, mostly for the ions' polarisation beyond it. The motion and its forces are only those within the cell. By the forces that set off that motion, the phonons' mean energy is 88 meV, and so the Huang–Rhys factor is 6.3. That makes the band 0.52 eV wide at half its height in the cold, and 0.54 eV at 300 K. The two states' parabolas cross 1.3 eV up, which is the classical barrier to capture without light. Any error in HSE06's gap passes into these energies. This capture is at the level (0/−1), 2.26 eV above the valence-band top and 1.53 eV below the conduction-band bottom. That isn't among the levels above, since the state at a charge of 0 misses being stable by 0.45 eV where it comes nearest. In that state, with one unpaired electron and 54% of the atoms' spin on one B, it has 4 B at 1.47 to 1.60 Å, where C had 4 B at 1.44 to 1.61 Å.", "The levels on the other sites are only for information, and are from r²SCAN's energies in the first supercell, counted from HSE06's valence-band top. On C3 it costs 0.15 eV less in mid-gap, and has (+1/0) at 2.92 eV; (0/−1) at 3.06 eV. On C1 it costs 1.84 eV more in mid-gap, and has (+1/−1) at 2.29 eV; (−1/−2) at 2.96 eV; (−2/−3) at 3.50 eV.", "HSE06 often makes so wide a gap too narrow, by a few tenths of an eV or, in the widest, by over 2 eV, so levels may lie further from one edge or both than is given, and one just inside the true gap may be missed."]}, "run_times": {"this_property": ["Our DFT code, r²SCAN single point (15 atoms, 80 k-points): 5 s on 4 vCPUs (AMD EPYC).", "Our DFT code, HSE06 single point with band energies (15 atoms, 60 k-points, bands at 4 k-points): 23 s on 16 vCPUs (AMD EPYC).", "Our DFT code, r²SCAN single point with band energies (15 atoms, 180 k-points, bands at 4 k-points): 7 s on 4 vCPUs (AMD EPYC).", "Our DFT code, r²SCAN DFPT Γ-point phonons, permittivity and Born charges with their ground state (15 atoms, 80 k-points, 80-point k-mesh for the density and further k-points of its own for the field's response): 17 s on 16 vCPUs (AMD EPYC).", "pydefect, finite-size charge corrections, 52 runs: 2 to 4 s each on 4 vCPUs, summing to 2.3 min.", "Its runs, timed or not, include those on the perfect crystal, and the semilocal search for the defect's structures."]}}